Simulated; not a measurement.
{"formula": "TiRuIrPt", "space_group": "Pmmm", "property": "plasma frequency and Fermi velocity", "method": {"name": "r²SCAN", "program": "The DFT code and BoltzTraP2 26.3.1", "known_error": "In our tests on 28 metals, its plasma frequencies missed the measured ones by 13% in the median and were mostly too high, most of all in the magnets Fe and FeSn, at 1.7 and 2.6 times the measured."}, "notes": ["BoltzTraP2 interpolated the bands from 559 irreducible k-points. The sums over the Fermi surface are at 300 K, without spin–orbit coupling. The plasma frequency is Drude's, unscreened. All electrons are taken to have one mean free path λ, which isn't calculated. Correlations that make electrons heavier are left out."], "values": {"plasma_frequency_eV": 5.74, "rms_fermi_velocity_1e5_m_per_s": 4.7, "resistivity_times_mean_free_path_1e-16_ohm_m2": 7.91, "lowest_plasma_frequency_eV": 4.9, "highest_plasma_frequency_eV": 6.28, "resistivity_times_mean_free_path_along_best_axis_1e-16_ohm_m2": 7.08, "resistivity_times_mean_free_path_along_worst_axis_1e-16_ohm_m2": 9.69}, "structure": {"cell": {"a": 3.838, "b": 3.849, "c": 3.888}, "sites": [["Ti", "1a", 0, 0, 0], ["Ru", "1f", 0.5, 0.5, 0], ["Ir", "1d", 0.5, 0, 0.5], ["Pt", "1g", 0, 0.5, 0.5]], "relaxed_in": "r²SCAN", "starting_structure": "a calculated one from the Alexandria database"}, "ground_state": {"method": "r²SCAN", "program": "dft", "energy_above_hull_meV_per_atom": 29, "magnetic_order": "none"}, "notes_on_the_results": {"notes": ["The plasma frequency is 6.28 eV along c, 5.96 along b and 4.90 along a, with a root mean square of 5.74. On their own k-mesh, these sums have 0.82 states per eV and atom at the Fermi level.", "The resistivity times λ is 7.08 × 10⁻¹⁶ Ω m² along b, 7.43 along c and 9.69 along a, with a harmonic mean of 7.91."]}, "run_times": {"this_property": ["r²SCAN single point with band energies, 3 runs (4 atoms, 686 k-points): from 11 s (bands at 221 k-points) to 15 s (bands at 559 k-points) on 4 vCPUs (AMD EPYC), summing to 39 s.", "BoltzTraP2, band interpolation and Boltzmann transport, 2 runs (4 atoms, 6 bands): 7 s (221 irreducible k-points) and 10 s (559 irreducible k-points) on 4 vCPUs (AMD EPYC).", "Together these used 3.7 vCPU-minutes."]}}